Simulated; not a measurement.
{"formula": "TaSe2", "space_group": "R3m", "property": "band gap", "method": {"name": "HSE06, without phonons or spin–orbit coupling", "program": "dft", "known_error": "In our one test on a magnet of a 4d or 5d metal HSE06's gap was about 2 eV wider than the measured one, and in 44 magnetic insulators of 3d metals it missed by 0.7 eV on average."}, "notes": ["Whether the gap is direct is judged in the zone of the magnetic cell, which is 4 times as large as the crystal's primitive cell and folds its bands.", "HSE06 with spin–orbit coupling isn't set up here for magnets.", "Spin–orbit coupling, which is left out, may change this gap.", "An atomic sphere holds only a third to three quarters of a 4d or 5d ion's spin.", "The remaining notes are on the crystal's structure and ground state.", "The ground state's two gaps alone don't show whether spin–orbit coupling has inverted the bands.", "The magnetic orders were compared without spin–orbit coupling, which is strong on Ta, and can change which is lowest.", "r²SCAN+rVV10 can choose the wrong magnetic order, or give one to a crystal that really has none."], "caution": "Some of these results are doubtful; see the notes after them.", "values": {"band_gap_eV": 0.45, "gap_type": "indirect", "least_direct_gap_eV": 0.56, "band_gap_with_spin_orbit_eV": null, "sizes_of_the_largest_moments_within_atomic_spheres_μB": {"Ta": 0.44}}, "measured": ["Measured: band gap 0 eV (a metal, no gap)."], "structure": {"cell": {"a": 3.452, "c": 19.481}, "sites": [["Ta", "3a", 0, 0, 0], ["Se", "3a", 0, 0, 0.2479], ["Se", "3a", 0, 0, 0.419]], "relaxed_in": "r²SCAN+rVV10", "starting_structure": "a calculated one from the Materials Project"}, "ground_state": {"method": "r²SCAN+rVV10", "program": "dft", "energy_above_hull_meV_per_atom": 0, "band_gap_eV": 0.19, "band_gap_with_spin_orbit_eV": 0.06, "magnetic_order": "antiferromagnetic"}, "notes_on_the_results": {"notes": ["HSE06's run for the gap ends with other moments than the ground state's: the moment on one Ta goes from 0.12 to 0.44 μB.", "HSE06 can hold up moments and open a false gap in a compound of a 4d or 5d metal that is really a metal, as many ruthenates and molybdates are.", "The remaining notes are on the crystal's structure and ground state.", "In its magnetic order, a distortion shifts atoms by up to 0.01 Å, which is averaged out in the structure that is given.", "Calculated moments can open a gap as narrow as this crystal's in one that is really a metal, as r²SCAN's do in TaSe₂, though a real gap may also be wider."]}, "run_times": {"this_property": ["HSE06 single point with band energies, 2 runs (12 atoms, 36 k-points, spin-polarised): 9.5 min (bands at 8 k-points) and 9.8 min (bands at 5 k-points) on 16 vCPUs.", "PBEsol+U single point (12 atoms, 15 k-points, spin-polarised): 15 s on 4 vCPUs (Intel Xeon).", "HSE06 single point (12 atoms, 36 k-points, spin-polarised): 3.1 min on 16 vCPUs (Intel Xeon).", "Together these used 6.0 vCPU-hours."]}}